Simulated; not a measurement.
{"formula": "TlSmTe2", "space_group": "R-3m", "property": "refractive index and optical absorption", "method": {"name": "r²SCAN+rVV10 by independent particles, moved to HSE06's gap, without excitons, local fields, phonons or spin–orbit coupling", "program": "our DFT code"}, "notes": ["If p, d or f levels of Tl and Te form a band edge, spin–orbit coupling mixes them, which can brighten a weak or forbidden transition, though not one that parity forbids. The 4f electrons of Sm are held in the core, so every transition from or to them is missing, and the real crystal can absorb light below these onsets.", "The onsets share the error of HSE06's gap. In our tests on six semiconductors with 4f electrons in the core, HSE06's gap was narrower than the measured one, mostly an edge of absorption, by 0.35 eV on average and by up to 0.6.", "Coordinates of k are in the reciprocal axes of the conventional cell.", "The remaining notes are on the crystal's structure and ground state.", "Sm is calculated as trivalent, with its 4f electrons held in the core, so their moment and levels are left out. Its PAW file is pslibrary's, regenerated with an added f projector that was set by agreement with VASP.", "Without spin–orbit coupling, a narrow gap in r²SCAN+rVV10 of a compound of Sb, Te, Hg or Tl can be too wide as well as too narrow.", "With spin–orbit coupling a gap in r²SCAN+rVV10 is usually too narrow, so it needn't be nearer the real one than the gap without.", "The ground state's values with spin–orbit coupling are our DFT code's without it, plus the changes that VASP finds in r²SCAN, since our DFT code can't add it with our PAW files that hold 4f electrons in the core."], "caution": "Some of these results are doubtful; see the notes after them.", "structure": {"cell": {"a": 4.476, "c": 24.247}, "sites": [["Tl", "3a", 0, 0, 0], ["Sm", "3b", 0, 0, 0.5], ["Te", "6c", 0, 0, 0.2401]], "relaxed_in": "r²SCAN+rVV10", "starting_structure": "a calculated one from the Materials Project"}, "values": {"refractive_index_at_long_wavelengths": 2.99, "electronic_permittivity": 8.96, "refractive_index_at_589_nm": 3.5, "refractive_index_at_589_nm_by_polarisation": {"across c": 3.48, "along c": 3.52}, "birefringence_at_long_wavelengths": 0.038, "birefringence_at_589_nm": 0.033, "abbe_number": null, "onset_of_direct_absorption_at_1_per_μm_eV": 2.28, "onset_above_band_gap_eV": 1.36, "onset_of_direct_absorption_at_10_per_μm_eV": 2.82, "direct_absorption_at_589_nm_per_μm": 0.069, "efficiency_of_an_ideal_solar_cell_0.5_μm_thick_by_direct_absorption_percent": 5.3}, "ground_state": {"method": "r²SCAN+rVV10", "program": "our DFT code", "energy_above_hull_meV_per_atom": 0, "magnetic_order_without_4f_moments": "none"}, "notes_on_the_results": {"notes": ["Every transition is moved up by 0.32 eV, which makes the least direct gap 1.82 eV, as in HSE06. The band gap in HSE06 is 0.92 eV, and without phonons nothing is absorbed between the two.", "The transition across r²SCAN+rVV10's least direct gap, at the zone-boundary point k = (0, 0, 1.5), is weak: its Kane energy 2|p|²/m is 0.02 eV, as a mean over polarisations (0.02 across c and 0.00 along c). That is summed over the 2 transitions within about 0.03 eV of the lowest. The first transition at that point whose mean Kane energy is 1 eV or more lies 1.00 eV higher.", "Direct absorption that is under 1 per μm, but can still matter in a thick piece, begins at the least direct gap of 1.82 eV.", "The polarisations' onsets lie close together: their spread, from where one reaches 1 per μm to where all do, is 0.04 eV.", "Up to 9 eV, the mean ε₂, smoothed, has peaks of 14 at 3.1 eV and 19 at 4.5 eV.", "Light of 589 nm lies above the direct gap, so the index there is the real part of a complex one, which we haven't tested and which can change fast with the wavelength. The mean index rises by 0.5318 from 656 to 486 nm, for an Abbe number of 4.7, which doesn't count, since the crystal absorbs at or near those wavelengths.", "Sunlight (AM1.5G) offers 52.1 mA/cm² above the band gap of 0.92 eV, of which a film 500 nm thick on a mirror, with no reflection at its front, absorbs 9.8 by direct transitions. With only the radiative loss of a perfect absorber with that gap, a film's efficiency would be 5.3%. With so indirect a gap a real film also absorbs with a phonon's help, as silicon does, and could be far more efficient.", "Spin–orbit coupling, which is left out, narrows the least direct gap by an estimated 0.17 eV, and may move the onsets by as much. The absorption at 589 nm could then be much stronger.", "The remaining notes are on the crystal's structure and ground state.", "The ground state's band edges weren't searched for again with spin–orbit coupling, so its gap with that may be too wide."], "on_the_method": {"known_error": "We have no test with 4f electrons held in the core, and in our tests on 54 other crystals with direct gaps over 1.2 eV, it missed the refractive index measured below the gap by 3% on average."}}, "run_times": {"this_property": ["Our DFT code, HSE06 single point with band energies (4 atoms, 108 k-points, bands at 2 k-points): 34 s on 16 vCPUs (AMD EPYC).", "Our DFT code, r²SCAN+rVV10 single point with independent-particle optics, 2 runs (4 atoms, 256 k-points): 14 s (1 k-point for the optics, 13 empty bands) and 4.0 min (30 empty bands) on 4 vCPUs (AMD EPYC).", "Together these used 26 vCPU-minutes."]}}